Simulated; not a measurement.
{"formula": "ZnGaON", "space_group": "Pmc2_1", "property": "infrared spectrum", "method": {"name": "r²SCAN, from the harmonic vibrations at Γ and the Born charges", "program": "dft", "known_error": "In our tests of r²SCAN on 200 measured infrared and Raman lines of 41 crystals, half of the frequencies were within 1.6% and nine in ten within 7%, soft ones worst, but no intensity was compared with a measurement."}, "notes": ["By symmetry, the optical modes are 4A2, seen in Raman spectra alone; and 7A1 + 3B1 + 7B2, seen in both Raman and infrared spectra.", "Only a few kinds of bond are examined in naming a mode's motion, so it may also stretch others.", "The lines are at their harmonic, transverse frequencies. Stability away from Γ wasn't calculated. Intensities are areas, averaged over directions and for a mole of the formula as it's written. A relative one has the largest as 100, and is null where symmetry forbids the line. Brackets give the direction of the field that is absorbed. Only the main shares of the kinetic energy are given.", "The remaining notes are on the crystal's structure and ground state.", "The gap of an oxide of Zn, Cd, In or tetravalent Sn in r²SCAN is often half the real one."], "values": {"infrared_active_lines": 17, "strongest_line_cm-1": 414, "its_intensity_km_per_mol": 698, "total_intensity_km_per_mol": 2716, "highest_polar_longitudinal_frequency_cm-1": 751, "lines": [{"frequency_cm-1": 110, "symmetry": "A2", "relative_intensity": null, "raman_active": true, "kinetic_energy": "Zn 84%"}, {"frequency_cm-1": 112, "symmetry": "A1 (∥ c)", "relative_intensity": 0, "raman_active": true, "kinetic_energy": "Zn 58%, Ga 30%"}, {"frequency_cm-1": 121, "symmetry": "A2", "relative_intensity": null, "raman_active": true, "kinetic_energy": "Ga 86%"}, {"frequency_cm-1": 145, "symmetry": "B2 (∥ b)", "relative_intensity": 0, "raman_active": true, "kinetic_energy": "Zn 74%, Ga 21%"}, {"frequency_cm-1": 162, "symmetry": "B1 (∥ a)", "relative_intensity": 0, "raman_active": true, "kinetic_energy": "Zn 47%, Ga 45%"}, {"frequency_cm-1": 186, "symmetry": "A1 (∥ c)", "relative_intensity": 4, "raman_active": true, "kinetic_energy": "Zn 51%, Ga 42%"}, {"frequency_cm-1": 247, "symmetry": "B2 (∥ b)", "relative_intensity": 4, "raman_active": true, "kinetic_energy": "Zn 53%, Ga 39%"}, {"frequency_cm-1": 272, "symmetry": "A1 (∥ c)", "relative_intensity": 0, "raman_active": true, "kinetic_energy": "Ga 49%, Zn 46%"}, {"frequency_cm-1": 301, "symmetry": "B2 (∥ b)", "relative_intensity": 2, "raman_active": true, "kinetic_energy": "Ga 61%, Zn 30%"}, {"frequency_cm-1": 370, "symmetry": "A1 (∥ c)", "relative_intensity": 63, "raman_active": true, "kinetic_energy": "O 86%"}, {"frequency_cm-1": 407, "symmetry": "B2 (∥ b)", "relative_intensity": 20, "raman_active": true, "kinetic_energy": "O 86%"}, {"frequency_cm-1": 414, "symmetry": "B1 (∥ a)", "relative_intensity": 100, "raman_active": true, "kinetic_energy": "O 81%"}, {"frequency_cm-1": 422, "symmetry": "A2", "relative_intensity": null, "raman_active": true, "kinetic_energy": "O 89%"}, {"frequency_cm-1": 444, "symmetry": "B2 (∥ b)", "relative_intensity": 71, "raman_active": true, "kinetic_energy": "O 81%"}, {"frequency_cm-1": 457, "symmetry": "A1 (∥ c)", "relative_intensity": 19, "raman_active": true, "kinetic_energy": "O 73%, Ga 15%"}, {"frequency_cm-1": 546, "symmetry": "A2", "relative_intensity": null, "raman_active": true, "kinetic_energy": "N 87%", "motion": "stretches Zn–N"}, {"frequency_cm-1": 569, "symmetry": "B1 (∥ a)", "relative_intensity": 27, "raman_active": true, "kinetic_energy": "N 83%", "motion": "stretches Zn–N"}, {"frequency_cm-1": 615, "symmetry": "A1 (∥ c)", "relative_intensity": 17, "raman_active": true, "kinetic_energy": "N 82%, O 16%", "motion": "stretches Ga–N and Zn–N"}, {"frequency_cm-1": 637, "symmetry": "B2 (∥ b)", "relative_intensity": 23, "raman_active": true, "kinetic_energy": "N 82%", "motion": "stretches Ga–N"}, {"frequency_cm-1": 689, "symmetry": "A1 (∥ c)", "relative_intensity": 34, "raman_active": true, "kinetic_energy": "N 87%", "motion": "stretches Ga–N"}, {"frequency_cm-1": 714, "symmetry": "B2 (∥ b)", "relative_intensity": 2, "raman_active": true, "kinetic_energy": "N 93%", "motion": "stretches Ga–N"}]}, "structure": {"cell": {"a": 3.227, "b": 5.541, "c": 5.229}, "sites": [["Zn", "2a", 0, 0.175, 0], ["Ga", "2b", 0.5, 0.3482, 0.4839], ["O", "2a", 0, 0.1805, 0.6009], ["N", "2b", 0.5, 0.3368, 0.1234]], "relaxed_in": "r²SCAN", "starting_structure": "a calculated one from the Materials Project"}, "ground_state": {"method": "r²SCAN", "program": "dft", "energy_above_hull_meV_per_atom": 76, "magnetic_order": "none"}, "notes_on_the_results": {"notes": ["The Born charges, as means over directions and each element's atoms, are 2.06 for Zn, 2.70 for Ga, −2.45 for O and −2.30 for N.", "The remaining notes are on the crystal's structure and ground state.", "The crystal lies 76 meV per atom above another structure of this formula, one from our own calculations in space group P3m1."]}, "run_times": {"this_property": ["r²SCAN DFPT Γ-point phonons, permittivity and Born charges with their ground state (8 atoms, 224 k-points, further k-points of its own for the field's response): 95 s on 4 vCPUs (Intel Xeon 6975P-C)."]}}